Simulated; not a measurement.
{"formula": "SrTe", "space_group": "Fm-3m", "property": "large polarons", "method": {"name": "r²SCAN+rVV10, by Fröhlich's model and Feynman's solution of it, from the band masses, the Born charges and the vibrations at Γ, with the response to a field in r²SCAN", "program": "dft", "known_error": "In our tests on six simple semiconductors and halides, the electrons' coupling lay within 20% of the value that follows from measurements in five (listed by Devreese, arXiv:cond-mat/0004497) and was half of it in CuCl (whose measured phonon we took from memory), and holes, edges of d or f bands and compounds of Pb, Bi or Po weren't tested."}, "notes": ["Spin–orbit coupling is left out. Where the edge is made of the p, d or f levels of Te, it can change a mass severalfold, and the other values change with the mass.", "Masses are in electron masses, at the polar phonons' energy from each band edge, and α is the Fröhlich coupling. The model leaves out short-range forces, which can trap a carrier whatever its α.", "The remaining notes are on the crystal's structure and ground state.", "The gap in r²SCAN+rVV10 is typically 20 to 30% too narrow, by our tests.", "With spin–orbit coupling a gap in r²SCAN+rVV10 is usually too narrow, so it needn't be nearer the real one than the gap without."], "values": {"electron_frohlich_coupling": 1.41, "electron_polaron_binding_meV": 30, "electron_polaron_mass_m_e": 0.47, "hole_frohlich_coupling": 1.64, "hole_polaron_binding_meV": 35, "hole_polaron_mass_m_e": 0.85, "mean_longitudinal_polar_phonon_meV": 21}, "structure": {"cell": {"a": 6.666}, "sites": [["Sr", "4a", 0, 0, 0], ["Te", "4b", 0.5, 0.5, 0.5]], "relaxed_in": "r²SCAN+rVV10", "starting_structure": "a calculated one from the Materials Project"}, "ground_state": {"method": "r²SCAN+rVV10", "program": "dft", "energy_above_hull_meV_per_atom": 0, "magnetic_order": "none"}, "notes_on_the_results": {"notes": ["ε∞ is 5.37 and ε₀ is 10.2, and 1/ε∞ − 1/ε₀, as a mean over directions, is 0.0881. The longitudinal polar modes that screen most lie at about 21 meV.", "Electrons, at X: the conductivity mass is 0.35, and α uses ⟨√m⟩² = 0.39. Summed over the polar modes, α is 1.41, and with a mean phonon of 21 meV the length √(ħ/2mω) is 21.7 Å. The polaron is bound by 29.8 meV, and its mass is 0.47. With the band's anisotropy, the coupling is taken to add to the polaron's mass as α = 1.61 would in a round band. By direction and band, the masses run from about 0.26 to 1.2 or more, so one mass stands for them only roughly.", "Holes, at Γ: the conductivity mass is 0.62, and α uses ⟨√m⟩² = 0.53, over 3 bands. Summed over the polar modes, α is 1.64, and with a mean phonon of 21 meV the length √(ħ/2mω) is 18.7 Å. The polaron is bound by 34.7 meV, and its mass is 0.85. The bands' mixing, which is left out, would make the polaron heavier. By direction and band, the masses run from about 0.17 to 0.94 or more, so one mass stands for them only roughly."]}, "run_times": {"this_property": ["r²SCAN+rVV10 finite-difference Γ-point phonons with their ground state (2 atoms, 6×6×6 k-mesh): 22 s on 4 vCPUs (Intel Xeon 6975P-C).", "r²SCAN DFPT permittivity and Born charges with their ground state (2 atoms, 6×6×6 k-mesh, 6×6×6 k-mesh for the field's response in a reduced basis): 12 s on 4 vCPUs (AMD EPYC 9R45).", "r²SCAN+rVV10 single point with band energies, 2 runs (2 atoms, 5×5×5 k-mesh): 3 s (bands at 49 k-points) and 4 s (bands at 56 k-points) on 4 vCPUs (AMD EPYC).", "Together these used 2.7 vCPU-minutes."]}}